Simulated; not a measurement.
{"formula": "La2RhAgZn", "space_group": "P2_1/m", "property": "optical response and colour of a metal", "method": {"name": "r²SCAN", "program": "dft", "known_error": "In our tests on 21 metals, its reflectance near 633 nm missed the measured one by 4 percentage points in the median, but by 19 to 28 in copper, TiN and AuAl₂, and in an earlier test by 38 in VN."}, "notes": ["The spectrum is that of independent particles, without local fields or spin–orbit coupling. The free electrons' damping isn't calculated, but taken as 0.1 eV. The transitions between bands are smeared by 0.1 eV, and their lifetimes, which would smooth peaks and dips, are left out.", "A reflectance is a flat surface's at normal incidence, and the colour is that of its mirror reflection in daylight. They and ε are means over polarisations. The film is free-standing and has that mean ε, and the sunlight is AM1.5G. The sphere is far smaller than the wavelength, and a value for a range is a mean over photon energy.", "r²SCAN puts the filled d bands of Ag too high, so any transitions from them begin too low, in a true metal by some tenths of an eV. r²SCAN misplaces the f levels of La, so the transitions from or to them are unreliable.", "The lowest plasmon is taken as the first energy at which ε₁ rises through zero with an ε₂ under 2, or under 5 if that zero is sharp. The strongest peak of energy loss can lie far higher. Over 8 eV ε₁ often grazes zero, so the plasmon can be many eV wide, and another zero could have counted. Its energy hasn't been tested against measurement."], "structure": {"cell": {"a": 7.711, "b": 4.281, "c": 7.872, "beta": 109.18}, "sites": [["La", "2e", 0.1345, 0.25, 0.3543], ["La", "2e", 0.2767, 0.25, 0.958], ["Rh", "2e", 0.8721, 0.25, 0.8939], ["Ag", "2e", 0.6612, 0.25, 0.3383], ["Zn", "2e", 0.5504, 0.25, 0.6639]], "relaxed_in": "r²SCAN", "starting_structure": "a calculated one from the Alexandria database"}, "values": {"unscreened_plasma_energy_of_free_electrons_eV": 2.77, "least_unscreened_plasma_energy_over_polarisations_eV": 2.2, "polarisation_of_plasmon_and_onset": "in the direction in which the crystal conducts best", "lowest_plasmon_eV": 11.4, "interband_onset_eV": null, "reflectance_percent": {"450 nm": 50, "550 nm": 51, "633 nm": 54, "650 nm": 55}, "permittivity_at_633_nm": {"ε1": -2.9, "ε2": 16}, "interband_ε2": {"0.5 eV": 97, "0.75 eV": 59, "1 eV": 40, "1.25 eV": 27, "1.5 eV": 21, "2 eV": 15, "3 eV": 13, "5 eV": 5.7}, "plasmonic_quality_−ε1/ε2_at_633_nm": 0.19, "colour_CIELAB": {"L*": 77, "a*": 2, "b*": 1, "C*": 2}, "sunlight_absorbed_by_an_opaque_piece_percent": 41, "daylight_through_a_10_nm_film_percent": 29, "width_of_hyperbolic_range_eV": 0.0, "absorption_of_a_small_sphere_in_water_um2_per_um3": {"400 to 700 nm": 18, "700 to 1350 nm": 5.9}, "mean_interband_ε2_from_800_to_2500_nm": 45}, "ground_state": {"method": "r²SCAN", "program": "dft", "energy_above_hull_meV_per_atom": 34, "magnetic_order": "none"}, "notes_on_the_results": {"notes": ["The free electrons' plasma energy is 2.77 eV (3.2 along b, 2.8 at 27° from c and 2.2 at 46° from a). The plasmon is given for light polarised in the direction in which the crystal conducts best. With the transitions between bands, the lowest plasmon lies at 11.40 eV, where that polarisation's ε₁ rises through zero and ε₂, with the free electrons' part, is 0.80.", "For light polarised in the direction in which the crystal conducts best, the ε₂ of the transitions between bands is already over 1 at 0.3 eV, the lowest energy that is looked at, so no onset is given. A clear window, in which it stays under 1 just above the plasmon, is looked for only where the plasmon lies under 5 eV.", "At 633 nm, by axis, ε is −6.6 + 16i along b, −3.2 + 15i nearly perpendicular to the bc plane and 0.91 + 16i at 9° from c. Depending on the polarisation, the reflectance runs from 50 to 60%, a contrast of 10 points.", "The absorption of a small sphere of it in water has no strong, clear peak between 0.5 and 5 eV, but rises to 87 μm² per μm³ by 5 eV. The sphere's plasmon needs ε₁ near −3.5 and a small ε₂.", "From 1.78 eV to 2.37 eV, ε₁ is negative for one polarisation and positive for another, and that is the widest of several such stretches. But to count as hyperbolic it has to be larger in size than ε₂ in both, and no such range is 0.05 eV wide. Within that stretch it comes nearest at 2.12 eV, where ε is −4.0 + 14i along b and 1.8 + 16i nearly perpendicular to the ab plane."]}, "run_times": {"this_property": ["r²SCAN single point with independent-particle optics (10 atoms, 250 k-points, 199 bands, k·p interpolation between the k-points): 66 s on 16 vCPUs (AMD EPYC)."]}}